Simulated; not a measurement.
{"formula": "AlNbO4", "space_group": "C2/m", "property": "pair of antisites", "of": {"defect": "Al and Nb on each other's sites", "charge": 0}, "method": {"name": "r²SCAN supercell, relaxed in a fixed cell", "program": "dft", "known_error": "It wasn't checked against measurement; in our tests larger cells changed it by up to 0.52 eV, and may change it by more where the two atoms aren't neighbours or leave their sites."}, "notes": ["Two nearby atoms of unlike elements, from among Al and Nb, were exchanged in a supercell of 96 atoms that repeats every 10.0 Å, and all atoms were relaxed in the fixed cell.", "Only the neutral defect was calculated, though in a crystal with a gap a charged one may cost less.", "The remaining notes are on the crystal's structure and ground state.", "A crystal with this formula and space group has been made, but this one began from another, predicted structure, and needn't have the same arrangement of atoms.", "In a wide-gap oxide of Ti, V, Nb, Ta, Mo or W, the gap in r²SCAN is typically 0 to 15% below the measured edge of absorption, by our tests."], "caution": "The crystal's structure or ground state is in some doubt; see the notes after the results.", "values": {"energy_to_exchange_two_nearby_atoms_eV": 1.39}, "structure": {"cell": {"a": 11.828, "b": 3.769, "c": 6.611, "beta": 105.91}, "sites": [["Al", "4i", 0.0994, 0, 0.1814], ["Nb", "4i", 0.1905, 0, 0.7521], ["O", "4i", 0.0624, 0, 0.8778], ["O", "4i", 0.1291, 0, 0.4748], ["O", "4i", 0.2659, 0, 0.1721], ["O", "4i", 0.3651, 0, 0.8056]], "relaxed_in": "r²SCAN", "starting_structure": "a calculated one from the Materials Project"}, "ground_state": {"method": "r²SCAN", "program": "dft", "energy_above_hull_meV_per_atom": 51, "magnetic_order": "none"}, "notes_on_the_results": {"notes": ["The cheapest pair is Al–Nb (3.05 Å), whose exchange takes 1.39 eV.", "The mean distance to the atoms that were nearest to each site goes from 1.92 to 1.98 Å with Nb on Al's site (6 O, which end at 1.86 to 2.09 Å) and from 1.91 to 1.84 Å with Al on Nb's site (4 O, which end at 1.69 to 2.01 Å).", "The crystal's gap in r²SCAN is 3.55 eV, and the swap leaves 2.0 electrons in it, about 0.7 eV above the valence band, and 2.0 electrons in it, about 1.0 eV above the valence band. Its empty levels lie down to about 0.2 eV under the conduction band, and further filled levels lie up to about 0.2 eV above the valence band.", "A learned potential (PET-OMat) gave DFT its first guesses, and found no other low minimum by pushing the atoms around this pair, leaving aside any in which it goes back. Also relaxed: Al–Nb (3.30 Å), 0.28 eV higher.", "The remaining notes are on the crystal's structure and ground state.", "The crystal lies 51 meV per atom above another structure of this formula, one from the Materials Project in space group C2/m too but with its atoms arranged differently."]}, "run_times": {"this_property": ["The learned potential PET-OMat, relaxations of a supercell with an antisite pair (96 atoms, 2 defect positions): 98 s on 16 vCPUs (AMD EPYC).", "r²SCAN relaxation in a fixed cell, 3 runs (96 atoms, 9 k-points): from 31 s (6 steps) to 47 s (7 steps) on 16 vCPUs (AMD EPYC), summing to 1.9 min.", "r²SCAN single point, 5 runs (96 atoms): from 34 s to 52 s (both of those: 9 k-points, spin-polarised) on 16 vCPUs, summing to 3.5 min.", "r²SCAN single point, 2 runs (12 atoms): 11 s (144 k-points) and 14 s (72 k-points) on 4 vCPUs (AMD EPYC).", "Together these used 1.9 vCPU-hours.", "Its runs, timed or not, include those on the perfect crystal."]}}